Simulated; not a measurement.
{"step": "H in a bond of the channel → H on the interface's O, in a cell of charge +1", "site": "one of the stack's own O atoms", "place": "0.6 Å into the amorphous SiO₂ from interface 2, the C face, (000-1), of 4H-SiC under nitrided SiO₂", "stack": "nitrided SiO₂ on the polar faces of 4H-SiC", "series": ["a proton that crosses the interface in a stack of nitrided SiO₂ on the polar faces of 4H-SiC"], "model": "The clean cell has 283 atoms and is 11.1 × 11.1 Å in the plane. It repeats 15 Å of 4H-SiC and 12 Å of amorphous SiO₂, with no vacuum. In the plane the 4H-SiC has r²SCAN's lattice constant (a = 3.078 Å). The film is one small, fully bonded network of about 2.3 g/cm³, which stands in for the glass. It has five N atoms near interface 1, but its band edges and permittivity are taken as the pure oxide's. Interface 1 has six Si–O and five Si–N bonds to the film, with one C adatom on three Si. Interface 2 has three C–Si and three C–O bonds to the film, with eight threefold N atoms in place of C. The cell is one of 48 networks that were annealed by switching bonds under a model of springs, with three H atoms on chosen sorts of site. The learned potential PET-MAD relaxed the lowest, and r²SCAN chose among eight for a low energy, a clean gap, a small field in the channel and a usual density. The cell was aged until 47 anneals and pushes with PET-MAD proposed nothing that r²SCAN put 0.01 eV lower. r²SCAN then relaxed its atoms and its period. A real interface has many local structures, and this is only one.", "method": "Plane-wave PAW DFT in our DFT code, with waves that fade out about a cutoff of 510 eV and end at 561, the one k-point (¼, ¼, ¼) and 0.01 eV of Gaussian smearing. A model of springs sketched routes for this step, with its possible partners and the sides from which they meet. A learned potential followed those, and proposed 3 routes. The meta-GGA r²SCAN took a single point at each one's top, and relaxed the ends of each, with all atoms free in a fixed lattice. It ran a climbing-image nudged elastic band of five inner images on 3 of them, and the one with about the lowest top is given, with a preference for the named bonds and for low ends. The screened hybrid HSE06 then relaxed that route's ends and band again. The values in the double range-separated hybrid HISS are single points on HSE06's structures. A charge's periodic images are removed by this study's own solution of Komsa and Pasquarello's model for layered dielectrics. A band edge is the bulk's in the same functional, lined up by the potential in its layer. Every functional's start, top and end were solved with a search for lower electronic states. This is one step at one site of one model, and another mechanism can be lower. The energies have no vibrations, tunnelling or temperature.", "known_errors": "Against 10 measured activation energies of H₂'s reaction with dangling bonds and of the H's loss, with zero-point terms, HSE06 was 0.35 eV off on average (16% of their size). That missed our marks, but beat predicting no change between like cases. The others' mean misses were: HISS 0.36 eV (17%), r²SCAN 0.39 eV (18%). At the Si and Ge of a channel, its barriers counted from H₂ in the gas were on average 0.33 eV too low (21%), and its energies to free an H atom 0.48 eV too high (18%). Some of the measured barriers count from H₂ dissolved in the oxide, which could move that first error by 0.1 eV (6%) either way. Those are all in Si, SiGe, SiC or SiO₂, and no other material's, passivant's or step's energy was checked. In 162 cases drawn at random, a wider search from another seed found a top over 0.1 eV lower in r²SCAN for 11, by up to 1.05 eV (65% of its barrier). In 124 cases, VASP's r²SCAN barrier on the same structures differed by 0.01 eV on average (0.9%).", "conventions": "The reaction energy is the end's less the start's. Each is this route's own local minimum, with the reactants or the products side by side, and their lowest form can lie well under it. Atoms keep their numbers in the clean stack, but for added ones and the site's own H, which follow those, and z runs across the layers. Each near atom is given in one periodic image, so a bond may cross the cell's edge. An IAO charge is an atom's charge in our DFT code's intrinsic atomic orbitals. This thin cell's gap is wider than the bulk's, so it can hold a carrier on atoms that it would leave in a thick layer.", "bonds_in_HSE06": {"broken": ["C10–H284", "Si26–H284"], "formed": ["C10–Si26", "O233–H284"]}, "barrier_eV": {"HSE06": 1.34, "HISS": 1.44, "r²SCAN": 1.32}, "reverse_barrier_eV": {"HSE06": 2.33, "HISS": 2.48, "r²SCAN": 2.24}, "reaction_energy_eV": {"HSE06": -0.99, "HISS": -1.04, "r²SCAN": -0.92}, "agreement_of_the_functionals": {"spread_of_the_barrier": "0.12 eV, or 9% of HSE06's barrier", "all_give_the_reaction_energy_one_sign": true}, "paths": {"HSE06": {"distance_along_it_angstrom": [0.0, 0.56, 1.19, 1.93, 2.66, 3.27, 4.09], "uncorrected_energy_eV": [0.0, 0.17, 1.32, -0.22, -0.67, -0.83, -1.03], "lengths_angstrom": {"C10–Si26": [2.71, 2.48, 2.12, 1.98, 1.95, 1.96, 1.98], "C10–H284": [1.14, 1.16, 1.25, 1.86, 2.02, 2.07, 2.12], "Si26–H284": [1.71, 1.73, 2.03, 2.56, 3.04, 3.42, 3.75], "O233–H284": [1.98, 1.89, 1.29, 0.97, 0.98, 0.98, 0.99]}}, "r²SCAN": {"distance_along_it_angstrom": [0.0, 0.6, 1.22, 1.87, 2.6, 3.36, 4.1], "uncorrected_energy_eV": [0.0, 0.21, 1.3, 0.0, -0.57, -0.79, -0.96], "lengths_angstrom": {"C10–Si26": [2.7, 2.46, 2.1, 1.98, 1.95, 1.95, 1.97], "C10–H284": [1.14, 1.16, 1.25, 1.81, 2.02, 2.1, 2.15], "Si26–H284": [1.7, 1.74, 2.06, 2.51, 3.01, 3.48, 3.77], "O233–H284": [2.0, 1.89, 1.3, 0.97, 0.98, 0.99, 1.0]}}}, "hydrogen's_vibrations_in_r²SCAN": {"moving_atoms_with_all_others_held": ["H284"], "harmonic_modes_per_cm": {"start": [561, 1211, 2498], "top": ["1154i", 648, 2063], "end": [595, 1395, 2976]}, "zero_point_energy_to_add_eV": {"barrier": {"H": -0.097, "D": -0.068}, "reverse_barrier": {"H": -0.14, "D": -0.099}, "reaction_energy": {"H": 0.043, "D": 0.031}}}, "rates": {"about": "Estimates as (kT/h) exp(−barrier/kT), with any zero-point term above, and with no entropy or tunnelling. They are for atoms that already lie as at that end, so the supply of a reactant isn't in them. A barrier under 0.15 eV has none, nor has a path with no top between its ends, or an end that is held or that lies over a dip. The isotope ratio is from the harmonic partition functions of the modes above. An error of 0.1 eV is a factor of 18 at 125 °C, and of 6 at 400 °C.", "forward at 125 °C": {"log10_per_second": {"HSE06": -2.8, "HISS": -4.1, "r²SCAN": -2.6}, "spread_in_decades": 1.5, "rate_over_that_with_D_for_every_moving_H": 2.4}, "forward at 400 °C": {"log10_per_second": {"HSE06": 3.8, "HISS": 3.1, "r²SCAN": 4.0}, "spread_in_decades": 0.9, "rate_over_that_with_D_for_every_moving_H": 1.8}, "reverse at 125 °C": {"log10_per_second": {"HSE06": -14.8, "HISS": -16.7, "r²SCAN": -13.7}, "spread_in_decades": 3.0, "rate_over_that_with_D_for_every_moving_H": 3.4}, "reverse at 400 °C": {"log10_per_second": {"HSE06": -3.2, "HISS": -4.4, "r²SCAN": -2.6}, "spread_in_decades": 1.8, "rate_over_that_with_D_for_every_moving_H": 2.2}}, "electrons_in_HSE06": {"gap of 4H-SiC, eV": 3.13, "start": {"iao_charges": {"H284": 0.08, "C10": -0.37, "Si26": 1.17, "O233": -0.61}, "localised orbitals over the valence edge of 4H-SiC": [{"eV": 2.44, "spin": "both", "filling": 0.0, "largest_shares": {"Si26": 0.22, "H284": 0.09, "C10": 0.07, "N12": 0.04}}]}, "top": {"iao_charges": {"H284": 0.39, "C10": -0.59, "Si26": 1.1, "O233": -0.6}, "localised orbitals over the valence edge of 4H-SiC": [{"eV": 2.88, "spin": "both", "filling": 0.0, "largest_shares": {"H284": 0.15, "O233": 0.13, "C10": 0.13, "Si26": 0.08}}]}, "end": {"iao_charges": {"H284": 0.42, "C10": -0.58, "Si26": 1.09, "O233": -0.52}}}, "ends_in_HSE06": {"start": [{"atom": "H284", "bonds_angstrom": {"C10": 1.137, "Si26": 1.711}, "bond_angles_degrees": [143.3]}, {"atom": "C10", "bonds_angstrom": {"H284": 1.137, "O233": 1.379, "Si23": 1.928, "Si28": 1.929}, "bond_angles_degrees": [103.7, 107.3, 108.1, 110.5, 111.1, 115.5]}, {"atom": "Si26", "bonds_angstrom": {"H284": 1.711, "N12": 1.721, "C41": 1.825, "C8": 1.87}, "bond_angles_degrees": [89.8, 98.8, 111.4, 113.8, 114.9, 122.8]}, {"atom": "O233", "bonds_angstrom": {"C10": 1.379, "Si192": 1.635}, "bond_angles_degrees": [129.9]}], "end": [{"atom": "H284", "bonds_angstrom": {"O233": 0.995}}, {"atom": "C10", "bonds_angstrom": {"O233": 1.521, "Si28": 1.93, "Si23": 1.964, "Si26": 1.977}, "bond_angles_degrees": [103.2, 105.0, 107.7, 109.9, 112.2, 118.8]}, {"atom": "Si26", "bonds_angstrom": {"N12": 1.787, "C41": 1.906, "C8": 1.92, "C10": 1.977}, "bond_angles_degrees": [103.5, 106.3, 106.6, 109.1, 114.4, 115.8]}, {"atom": "O233", "bonds_angstrom": {"H284": 0.995, "C10": 1.521, "Si192": 1.735}, "bond_angles_degrees": [110.8, 113.4, 134.9]}]}, "near_atoms_in_HSE06_angstrom": {"start": {"H284": [-0.37, -0.18, 0.66], "C10": [0.42, -1.0, 0.72], "O233": [0.67, -1.31, -0.6], "Si26": [-1.37, 0.84, 1.6], "O242": [-0.98, 0.32, -1.81], "Si192": [-0.28, -1.14, -1.92], "Si28": [1.98, -0.22, 1.54], "N12": [-0.77, 2.36, 1.06], "N15": [2.23, 1.51, 1.05], "C8": [-2.88, 0.03, 0.87], "Si23": [-0.28, -2.57, 1.59], "O275": [-3.13, -0.14, -0.51], "Si29": [0.98, 2.75, 1.44], "O283": [-1.41, -2.27, -1.94], "O230": [0.77, -1.18, -3.12], "O271": [3.02, -0.4, -1.92], "C41": [-1.15, 0.52, 3.39], "N14": [3.16, -1.47, 1.18], "N7": [-1.94, -2.98, 1.14], "Si206": [2.13, -0.29, -3.25], "C43": [1.84, -0.22, 3.41], "N9": [0.99, -3.71, 1.15], "Si27": [-2.04, 3.56, 1.56], "Si21": [-4.19, 1.31, 1.52], "Si196": [4.5, -0.85, -1.6], "Si54": [-2.46, 1.77, 4.07]}, "top, those over 0.1 Å from the start": {"H284": [0.0, 0.0, 0.0], "C10": [0.26, -0.78, 0.94], "O233": [0.57, -1.02, -0.55], "Si26": [-1.19, 0.66, 1.51], "O242": [-1.05, 0.38, -1.93], "Si192": [-0.35, -1.09, -1.96]}, "end, those over 0.1 Å from the start": {"H284": [1.5, -0.93, -0.77], "C10": [0.25, -0.75, 0.93], "O233": [0.53, -0.96, -0.55], "Si26": [-1.1, 0.6, 1.45], "O242": [-1.11, 0.43, -2.0], "Si192": [-0.43, -1.01, -1.99], "Si28": [1.95, -0.18, 1.63], "O271": [2.88, -0.48, -1.86]}}, "other_routes_in_r²SCAN": ["Its top lies 0.10 eV over the given one's.", "Its top lies 0.13 eV over the given one's."], "run_times": ["r²SCAN relaxation in our DFT code (283 atoms): 42 s on 16 vCPUs (AMD EPYC).", "r²SCAN single point with a search for lower states in our DFT code, 4 runs (283 to 284 atoms): 96 to 137 s each on 16 vCPUs (AMD EPYC).", "sketches of the reaction's routes from a model of springs: 5 s on 2 vCPUs (Intel Xeon).", "searches for saddles and their ends with a learned potential, and not DFT (284 atoms): 21 s on one shared H100.", "r²SCAN single point in our DFT code, 3 runs (284 atoms): 32 to 88 s each on 16 vCPUs (AMD EPYC, Intel Xeon).", "r²SCAN relaxation of a reaction's end in our DFT code, 6 runs (284 atoms): 67 to 111 s each on 16 vCPUs (AMD EPYC, Intel Xeon, Intel Xeon 6975P-C).", "r²SCAN elastic band in our DFT code, 3 runs (284 atoms): 580 to 869 s each on 16 vCPUs (AMD EPYC, Intel Xeon 6975P-C).", "HSE06 relaxation in our DFT code (283 atoms): 272 s on 16 vCPUs (AMD EPYC).", "HSE06 single point with a search for lower states in our DFT code (283 atoms): 34 s on one H100.", "HSE06 relaxation of a reaction's end in our DFT code, 2 runs (284 atoms): 306 to 575 s each on 16 vCPUs (AMD EPYC, Intel Xeon).", "HSE06 elastic band in our DFT code (284 atoms): 1,477 s on 32 vCPUs (AMD EPYC).", "HSE06 single point with a search for lower states in our DFT code, 3 runs (284 atoms): 436 to 1,529 s each on 32 vCPUs (AMD EPYC, Intel Xeon).", "HISS single point with a search for lower states in our DFT code, 3 runs (284 atoms): 601 to 836 s each on 32 vCPUs (AMD EPYC, Intel Xeon).", "HISS single point with a search for lower states in our DFT code (283 atoms): 56 s on one H200.", "r²SCAN displacements of hydrogen in our DFT code, 3 runs (284 atoms): 134 to 253 s each on 16 vCPUs (AMD EPYC, Intel Xeon 6975P-C)."]}